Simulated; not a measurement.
{"formula": "Pd12Al3Sb", "space_group": "P4/mmm", "property": "relaxed structure and formation energy", "method": {"name": "r²SCAN", "program": "dft", "known_error": "On alloys and other crystals with few anions or none in our tests, it missed measured formation enthalpies by 0.05 eV per atom and volumes by 1.5% on average. Its competing phases and elements may have used any of our builds. Put on one zero, their energies agreed within 0.13 meV per atom in nine of ten, but about one magnetic run in fifty ended in another state."}, "notes": ["A learned potential took the relaxation's first steps, and DFT finished it. No distortion of lower symmetry was looked for, except any that an order of spins or orbitals brings, so the crystal may be unstable against one.", "The values with spin–orbit coupling rest on a further run, with no atom moved. All the others leave it out.", "The hull is built from a list of measured and predicted phases of these elements, in the same method. Most of those were relaxed by a learned potential and then loosely by DFT, which in a few left the potential's cell as it was.", "In our tests the cohesive energies of 22 transition metals missed by 0.4 eV per atom on average, and a compound carries its elements' errors in proportion.", "The states at the Fermi level are averaged over about 0.1 eV.", "A label such as Pd1 counts that element's sites, in the structure's order.", "The formation energy is relative to fcc Pd (ferromagnetic in r²SCAN, unlike the real metal; the moments lower that metal by about 10 meV per Pd atom), fcc Al and rhombohedral Sb.", "Our list of phases has no other structure of this formula, so none was compared."], "structure": {"cell": {"a": 3.918, "c": 15.566}, "sites": [["Pd", "1a", 0, 0, 0], ["Pd", "1b", 0, 0, 0.5], ["Pd", "2g", 0, 0, 0.2455], ["Pd", "4i", 0, 0.5, 0.1222], ["Pd", "4i", 0, 0.5, 0.3673], ["Al", "1c", 0.5, 0.5, 0], ["Al", "2h", 0.5, 0.5, 0.2418], ["Sb", "1d", 0.5, 0.5, 0.5]], "relaxed_in": "r²SCAN", "before_relaxation": {"source": "a calculated one from the Alexandria database", "space_group": "P4/mmm", "cell": {"a": 3.949, "c": 15.747}, "sites": [["Pd", "1a", 0, 0, 0], ["Pd", "1b", 0, 0, 0.5], ["Pd", "2g", 0, 0, 0.2458], ["Pd", "4i", 0, 0.5, 0.1222], ["Pd", "4i", 0, 0.5, 0.3677], ["Al", "1c", 0.5, 0.5, 0], ["Al", "2h", 0.5, 0.5, 0.2412], ["Sb", "1d", 0.5, 0.5, 0.5]]}}, "values": {"formation_energy_eV_per_atom": -0.554, "energy_above_hull_meV_per_atom": 42, "cohesive_energy_eV_per_atom": 4.46, "band_gap_eV": 0.0, "states_at_fermi_level_per_eV_per_atom": 0.64, "unenhanced_sommerfeld_coefficient_mJ_per_K2_per_mol_of_atoms": 1.5, "density_g_per_cm3": 10.28, "volume_Å3_per_atom": 14.94, "magnetic_order": "none", "formation_energy_with_spin_orbit_eV_per_atom": -0.55, "band_gap_with_spin_orbit_eV": 0.0, "states_at_fermi_level_with_spin_orbit_per_eV_per_atom": 0.64, "dimensions_of_bonding": 3, "is_polar": false, "nearest_neighbours_Å": {"Pd–Al": 2.7, "Pd–Pd": 2.73, "Pd–Sb": 2.77}, "neighbours": {"Pd1 and Pd3": "8 Pd at 2.73 to 2.74 Å and 4 Al at 2.77 Å [cuboctahedron]", "Pd2": "4 Sb at 2.77 Å and 8 Pd at 2.85 Å [cuboctahedron]", "Pd4": "4 Al (2 at 2.70 and 2 at 2.73 Å) and 8 Pd (2 at 2.73, 2 at 2.74 and 4 at 2.77 Å) [cuboctahedron]", "Pd5": "8 Pd (2 at 2.73, 4 at 2.77 and 2 at 2.85 Å), 2 Al at 2.77 Å and 2 Sb at 2.85 Å [cuboctahedron]", "Al1 and Al2": "12 Pd at 2.70 to 2.77 Å [cuboctahedron]", "Sb": "12 Pd (4 at 2.77 and 8 at 2.85 Å) [cuboctahedron]"}, "shortest_distances_of_other_pairs_Å": {"Al–Al": 3.76, "Sb–Sb": 3.92}, "lowest_mixture_of_other_formulas": [{"formula": "Pd13Al5", "space_group": "C2/m", "share_of_atoms": 0.675, "formation_energy_eV_per_atom": -0.714, "structure_is_by_analogy": true}, {"formula": "Pd5Sb", "space_group": "C2/m", "share_of_atoms": 0.235, "formation_energy_eV_per_atom": -0.315, "structure_is_by_analogy": true}, {"formula": "Pd20Sb7", "space_group": "R-3", "share_of_atoms": 0.09, "formation_energy_eV_per_atom": -0.439, "structure_is_from": "the Materials Project"}], "energy_above_that_mixture_meV_per_atom": 42}, "notes_on_the_results": {"notes": ["No lower state came from starting with parallel or opposed spins."]}, "run_times": {"relaxation_and_ground_state": ["The learned potential PET-MAD, first guess at the structure, which DFT may not use (16 atoms): 12 s on 4 vCPUs (AMD EPYC).", "r²SCAN single point, 2 runs (16 atoms): 13 s (32 k-points, spin-polarised) and 14 s (243 k-points, light settings) on 4 vCPUs (AMD EPYC).", "r²SCAN single point, 10 runs (16 atoms): from 6 s (243 k-points, spin-polarised, light settings) to 21 s (864 k-points) on 16 vCPUs, summing to 2.0 min.", "r²SCAN relaxation (16 atoms, 196 k-points, 6 steps): 10 s on 16 vCPUs (AMD EPYC).", "r²SCAN single point with band energies (16 atoms, 196 k-points, bands at 111 k-points): 10 s on 16 vCPUs (AMD EPYC).", "r²SCAN single point with density of states (16 atoms, 98 k-points, 784-point k-mesh for the density of states): 8 s on 16 vCPUs (AMD EPYC).", "r²SCAN+SOC single point with density of states (16 atoms, 98 k-points, 784-point k-mesh for the density of states): 34 s on 16 vCPUs (AMD EPYC).", "Together these used 52 vCPU-minutes."]}}